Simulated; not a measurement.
{"formula": "PrWN3", "space_group": "R3c", "property": "effective masses", "method": {"name": "r²SCAN without spin–orbit coupling or phonons, as the bare bands' conductivity masses, averaged over each edge's carriers at 300 K", "program": "Our DFT code and BoltzTraP2 26.3.1", "known_error": "We have no test with 4f electrons in the core, and in our tests against HSE06 with spin–orbit coupling, r²SCAN's mean masses were 8% off for the electrons of 12 semiconductors and 13% off for the holes of nine, which were mostly too light."}, "notes": ["A carrier's mass is the harmonic mean over directions.", "The distance to the next band is the least at one k-point, among the states within 0.1 eV of the edge.", "Spin–orbit coupling on its heavy atoms can change the masses markedly.", "Real 4f levels, which are left out, can lie within the gap, and then take the place of a band edge.", "Coordinates of k are in the reciprocal axes of the conventional cell.", "The remaining notes are on the crystal's structure and ground state.", "Pr is calculated as trivalent, with its 4f electrons held in the core, so their moment and levels are left out. Its PAW file is pslibrary's, regenerated with an added f projector that was set by agreement with VASP.", "The gap in r²SCAN is typically 20 to 30% too narrow, by our tests.", "With spin–orbit coupling a gap in r²SCAN is usually too narrow, so it needn't be nearer the real one than the gap without.", "The ground state's values with spin–orbit coupling are our DFT code's without it, plus the changes that VASP finds in r²SCAN, since our DFT code can't add it with our PAW files that hold 4f electrons in the core."], "caution": "Some of these results are doubtful; see the notes after them.", "structure": {"cell": {"a": 5.666, "c": 13.835}, "sites": [["Pr", "6a", 0, 0, 0], ["W", "6a", 0, 0, 0.2477], ["N", "18b", 0.0004, 0.4436, 0.0184]], "relaxed_in": "r²SCAN", "starting_structure": "a calculated one, made by putting other elements into a structure from the Materials Project or the Crystallography Open Database and relaxing it with the learned potential PET-OMat"}, "values": {"electron_mass_mₑ": 1.1, "electron_masses_by_direction_mₑ": {"in the ab plane": 1.2, "along c": 0.86}, "electron_density_of_states_mass_mₑ": 5.9, "effective_density_of_conduction_states_at_300_K_per_cm3": 3.6e+20, "conduction_bottom_at": "near k = (0.29, 0, 0.29)", "distance_to_the_next_conduction_band_eV": 0.1, "hole_mass_mₑ": 1.6, "hole_masses_by_direction_mₑ": {"in the ab plane": 1.6, "along c": 1.6}, "hole_density_of_states_mass_mₑ": 3.8, "effective_density_of_valence_states_at_300_K_per_cm3": 1.8e+20, "valence_top_at": "zone-boundary point k = (0, 0.5, 1)", "distance_to_the_next_valence_band_eV": 0.62}, "ground_state": {"method": "r²SCAN", "program": "our DFT code", "energy_above_hull_meV_per_atom": 0, "magnetic_order_without_4f_moments": "none"}, "notes_on_the_results": {"notes": ["HSE06 puts the conduction bottom near k = (0.1, 0.1, 0.01), so the electrons' masses may differ from these.", "The remaining notes are on the crystal's structure and ground state.", "Learned potentials relaxed some other structures of this formula and put them higher, and DFT didn't calculate them, so one may still be lower.", "The ground state's band edges weren't searched for again with spin–orbit coupling, so its gap with that may be too wide."]}, "run_times": {"this_property": ["Our DFT code, r²SCAN single point with band energies, 2 runs (10 atoms, 4×4×4 k-mesh): 8 s (bands at 1 k-point) and 14 s (bands at 49 k-points) on 4 vCPUs (Intel Xeon).", "Our DFT code, r²SCAN single point with band energies, 5 runs (10 atoms, 4×4×4 k-mesh): from 13 s (bands at 245 k-points) to 28 s (bands at 320 k-points) on 16 vCPUs (Intel Xeon), summing to 86 s.", "BoltzTraP2, band interpolation and Boltzmann transport (10 atoms, 5 bands, 792 irreducible k-points): 40 s on 4 vCPUs (AMD EPYC).", "Together these used 27 vCPU-minutes."]}}